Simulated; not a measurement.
{"property": "capture of carriers at a defect's level", "host": "monoclinic HfO₂", "formula": "HfO2", "space_group": "P2_1/c", "defect": "N on a site of O next to S on a site of O", "symbol": "N_O–S_O", "level": "(0/-1)", "lies_on": "site 1 of O's 2 kinds (4 Hf at a mean 2.20 Å in the crystal) and site 2 of O's 2 kinds (3 Hf at a mean 2.08 Å in the crystal)", "method": "Every value is calculated by DFT, and not measured, in our plane-wave PAW DFT code. Each is under its method's name: the screened hybrid HSE06; DD-r²SCAN, which is r²SCAN with a share of 1/ε∞ = 0.22 of unscreened exact exchange; the middle-range hybrid HISS; or plain r²SCAN, whose gap is too narrow. The cell has 144 sites, on r²SCAN's lattice, with one mean-value k-point and smooth cutoffs centred on 510 eV (HSE06 and HISS) and 540 eV (DD-r²SCAN and r²SCAN). Each charge's start came from a search of many sites, shapes and spins in r²SCAN and HSE06, on an earlier build. HSE06 relaxed those starts. To find two states that a downhill path joins, one charge's structure is then given the other charge and relaxed. Each method relaxed both states at those spins, and followed each along the line through the minima, with closed shells kept unpolarised. Lower electronic states were searched for at both minima's structures, and not at the other points. The points take a looser SCF tolerance than the default, which moved a test's energy by under 0.2 meV. Where the carrier leaves its orbital on the defect, the difference of the two curves is extended as a straight line. Levels have Kumagai and Oba's correction (Phys. Rev. B 89, 195205), and count from that method's own band edges. The ions beyond the cell are added, as a second vibration that a point charge displaces, to the relaxation energies, Huang–Rhys factors, light, barriers and cross-sections. Cross-sections follow Alkauskas, Yan and Van de Walle (Phys. Rev. B 90, 075202), on each method's anharmonic curves. All take HSE06's electron–phonon coupling with the bands within 26 meV of the edge, uncorrected for the cell's charge, and a point charge's Sommerfeld factor at HSE06's harmonic mean mass. That analysis is by our own code. There is no spin–orbit coupling, dispersion term, vibrational entropy or narrowing of the gap by vibrations.", "lab_check": {"result": "This kind missed most of the marks that were set before it was compared with measurements. Only its levels passed. The figures are HSE06's, mostly for Si, Ge and GaN, and no gate oxide or silicon nitride was checked.", "levels": "Passed in HSE06 and DD-r²SCAN, and missed in the other two. 55 of 57 were found, and missed by 0.13 eV on average (10% of the gap), and by up to 0.67. DD-r²SCAN's missed by 0.13, HISS's by 0.18 and r²SCAN's by 0.28. Differences within a host missed by 0.14 eV, which is 90% of their mean size, though those over 0.2 eV had the right sign in 93% of pairs. The only three in oxides (Ga₂O₃ and ZnO) were all about 0.4 eV too shallow (34 to 71% of their depth). HSE06's gaps of GaN and AlN are 8% too narrow, and the other hybrids' 5 to 16% too wide. Oxides' gaps may be further off.", "relaxation_energies": "Missed. 20 were too large by 0.17 eV on average (53% of the measured mean), as an offset and not a factor, and the other hybrids' were larger still. In GaN about 0.07 eV of that comes from how the measured ones are defined. Changes within a host were good to 28%, and those over 0.1 eV had the right sign in 96% of pairs. Ten phonon energies were 37% too low, largely as they leave out the ions beyond the cell.", "light": "Missed. All 16 energies were too low, by 0.45 eV on average (17%; DD-r²SCAN's missed by 12% and HISS's by 11%) and by up to 1.3 in ZnO, though changes over 0.2 eV within a host all had the right sign. Ten widths in GaN were within 11% on average, but their order was unreliable.", "cross_sections": "Missed badly. 30 of 44 got a value. The 16 that release under three times their relaxation energy were off by a median factor of 10, and by up to 10⁵. The other 14 were off by a median factor of about 6,000, and by up to 10¹⁰ or more, nearly all too low, as were all 7 at attractive centres.", "barriers": "Missed. The cross-sections' own had a value for only 11, which missed by 0.02 eV on average, or as much as their size. Of the 16 classical barriers on the curves, 8 were under 0.1 eV, and the rest were 0.12 to 2.3 eV. So a high barrier or a small cross-section here doesn't show that the real capture is slow."}, "known_error": "A random sample, of 69 levels of 25 defects, was repeated in HSE06 in a cell about twice as large, at one k-point. In gaps over 2 eV the levels moved by 0.3% of the gap on average, the relaxation energies by 1.5% of their mean and the barriers by 5% of theirs. In narrower gaps those were 1.3%, 7% and 27%, the last mostly in a few cases. Cross-sections typically moved under twofold, but at worst by over 10⁵ (in Ge). By the later, fuller set of those repeats, about one in nine distances between the minima, and one in seven Huang–Rhys factors, moved by 10% or more. Searching 26 crossings in all coordinates changed their barriers by about 20% of their mean, and lowered 5 by over 0.1 eV. In a small cell, VASP's HSE06 repeated 172 sums of the two relaxation energies to 0.3% of their mean in the wider gaps, and to 0.5% in the narrower. In one more it ended in another electronic state, and was 55% higher. A barrier that rests on an extended curve is rough. Searching 61 defects again, with three times the random moves, found a lower state at 7 of their 183 stable charges (4%).", "definitions": "Q is the mass-weighted distance along the straight line from the higher charge's minimum (x = 0) to the lower's (x = 1). A charge's relaxation energy is its energy at the other's structure above its own minimum. Its phonon energy is from the cell's curvature along Q about that minimum, and its Huang–Rhys factor counts the phonons in its relaxation. A barrier on the curves is the least classical energy at which the two states meet, with the carrier at its band's edge. Tunnelling or a crossing off the line can make a real activation energy far lower, and a repulsive centre's field adds to it. Marcus's is (released − λ)²/4λ, for the mean relaxation energy λ, where the two are within twofold. A capture is inverted if it releases more than the final charge's relaxation energy. Light's energies are vertical ones, between the level and that band's edge. They're given where they lie in the gap and both charges keep the carrier on the defect, and don't show that it glows. A width is at half height, for a Gaussian. It takes one vibration along the line for all those in the cell, and so is narrower than they would give wherever soft and stiff ones both take part. A cross-section is for direct capture by many phonons alone, into one final structure, and is the coefficient over √(3kT/m), with the density-of-states mass. It leaves out capture through excited or hydrogen-like states, other vibrations, Auger capture and light, so a real one can be far larger. The carrier is taken to be in its band, though many oxides trap holes by themselves. A host's atom between the sites, with an empty site beside it, has sometimes just swung aside by about 1 Å, with its bonds whole. A small v is a vacancy.", "notes_with_values_in_HSE06_unless_they_name_another_method": ["In this host HSE06 traps a hole with no defect, about 0.11 eV from its band's edge. So a defect binds one only by as much as its level is deeper than that.", "Some of these results are doubtful; see the notes after them."], "band_gap_eV": {"HSE06": 5.72, "DD-r²SCAN": 6.58, "HISS": 6.58, "r²SCAN": 4.59}, "level_above_valence_band_eV": {"HSE06": 2.33, "DD-r²SCAN": 2.76, "HISS": 2.84, "r²SCAN": 1.63}, "distance_between_the_minima_u½Å": {"HSE06": 2.84, "DD-r²SCAN": 2.9, "HISS": 2.95, "r²SCAN": 2.68}, "longest_move_of_an_atom_Å": {"HSE06": 0.22, "DD-r²SCAN": 0.23, "HISS": 0.23, "r²SCAN": 0.21}, "part_of_each_relaxation_energy_from_ions_beyond_the_cell_eV": 0.28, "states": [{"charge": 0, "net_spin_μB": 1, "structure_in_HSE06": "One N lies on a 4-fold site of O, with 4 Hf at 2.14 to 2.32 Å, 1 S at 2.49 Å and 4 O at 2.60 to 2.71 Å. One S lies 0.84 Å from a 3-fold site of O, with 5 Hf at 2.43 to 3.06 Å, 1 N at 2.49 Å and 6 O at 2.62 to 2.90 Å. Those two atoms are 2.49 Å apart. Only an atom's twelve nearest neighbours are counted, and others may be as near as the last.", "relaxation_energy_eV": {"HSE06": 1.03, "DD-r²SCAN": 1.09, "HISS": 1.15, "r²SCAN": 0.92}, "phonon_energy_meV": {"HSE06": 29, "DD-r²SCAN": 29, "HISS": 30, "r²SCAN": 28}, "Huang_Rhys_factor": {"HSE06": 29.0, "DD-r²SCAN": 31.0, "HISS": 32.0, "r²SCAN": 26.0}}, {"charge": -1, "net_spin_μB": 0, "structure_in_HSE06": "One N lies on a 4-fold site of O, with 4 Hf at 2.10 to 2.16 Å and 4 O at 2.53 to 2.73 Å. One S lies 0.68 Å from a 3-fold site of O, with 4 Hf at 2.36 to 3.04 Å, 7 O at 2.69 to 3.04 Å and 1 N at 2.86 Å. Those two atoms are 2.86 Å apart. Only an atom's twelve nearest neighbours are counted, and others may be as near as the last.", "relaxation_energy_eV": {"HSE06": 1.26, "DD-r²SCAN": 1.32, "HISS": 1.38, "r²SCAN": 1.13}, "phonon_energy_meV": {"HSE06": 32, "DD-r²SCAN": 32, "HISS": 33, "r²SCAN": 32}, "Huang_Rhys_factor": {"HSE06": 34.0, "DD-r²SCAN": 36.0, "HISS": 37.0, "r²SCAN": 30.0}}], "electron_capture": {"reaction": "N_O–S_O(0) + e⁻ → N_O–S_O(-1)", "centre": "neutral", "energy_released_eV": {"HSE06": 3.39, "DD-r²SCAN": 3.82, "HISS": 3.73, "r²SCAN": 2.95}, "barrier_rests_on_an_extended_curve_in": "DD-r²SCAN", "barrier_on_the_curves_eV": {"HSE06": 0.74, "DD-r²SCAN": 0.98, "HISS": 0.83, "r²SCAN": 0.59}, "Marcus's_barrier_eV": {"HSE06": 1.1, "DD-r²SCAN": 1.42, "HISS": 1.2, "r²SCAN": 0.9}, "emitted_light_eV": {"HSE06": 2.13, "DD-r²SCAN": 2.5, "HISS": 2.35, "r²SCAN": 1.82}, "its_width_at_0_K_eV": {"HSE06": 0.57, "DD-r²SCAN": 0.58, "HISS": 0.59, "r²SCAN": 0.54}, "absorbed_light_that_frees_the_carrier_eV": {"HSE06": 4.43, "DD-r²SCAN": 4.9, "HISS": 4.88, "r²SCAN": 3.87}, "doubts_on_the_cross_section": "With the coupling at N_O–S_O(0) instead, HSE06 gives under 1e-24 cm².", "direct_multiphonon_cross_section_at_300_K_cm²": {"HSE06": 1.3e-23, "DD-r²SCAN": "under 1e-24", "HISS": 1.4e-24, "r²SCAN": 4.8e-22}, "in_HSE06": {"coupling_eV_per_u½Å": 0.0073, "coupling_taken_at": "N_O–S_O(-1)", "Sommerfeld_factor_at_300_K": 1.0, "coefficient_at_300_K_cm³_per_s": 1.2e-16, "cross_section_cm²": {"150 K": "under 1e-24", "450 K": 4.5e-22}, "its_activation_energy_near_300_K_eV": 0.21}}, "hole_capture": {"reaction": "N_O–S_O(-1) + h⁺ → N_O–S_O(0)", "centre": "attractive", "energy_released_eV": {"HSE06": 2.33, "DD-r²SCAN": 2.76, "HISS": 2.84, "r²SCAN": 1.63}, "barrier_on_the_curves_eV": {"HSE06": 0.62, "DD-r²SCAN": 1.09, "HISS": 1.08, "r²SCAN": 0.2}, "Marcus's_barrier_eV": {"HSE06": 0.3, "DD-r²SCAN": 0.5, "HISS": 0.49, "r²SCAN": 0.09}, "emitted_light_eV": {"HSE06": 1.29, "DD-r²SCAN": 1.68, "HISS": 1.7, "r²SCAN": 0.71}, "its_width_at_0_K_eV": {"HSE06": 0.47, "DD-r²SCAN": 0.48, "HISS": 0.49, "r²SCAN": 0.46}, "absorbed_light_that_frees_the_carrier_eV": {"HSE06": 3.59, "DD-r²SCAN": 4.08, "HISS": 4.23, "r²SCAN": 2.77}, "doubts_on_the_cross_section": "With the coupling at N_O–S_O(-1) instead, HSE06 gives 3.5e-19 cm². An attractive centre often captures much faster through its hydrogen-like states.", "direct_multiphonon_cross_section_at_300_K_cm²": {"HSE06": 7.3e-22, "DD-r²SCAN": 1.2e-24, "HISS": 1.2e-24, "r²SCAN": 1.1e-18}, "its_range_among_the_hybrids_in_decades": 2.8, "in_HSE06": {"coupling_eV_per_u½Å": 0.0004, "coupling_taken_at": "N_O–S_O(0)", "Sommerfeld_factor_at_300_K": 15.0, "coefficient_at_300_K_cm³_per_s": 4.8e-15, "cross_section_cm²": {"150 K": 3.2e-22, "450 K": 2.5e-21}, "its_activation_energy_near_300_K_eV": 0.06}}, "agreement_between_methods": {"the_level_lies": {"in the gap's lower half": "HSE06, DD-r²SCAN, HISS and r²SCAN"}, "the_lower_barrier_on_the_curves_is": {"the hole's": "HSE06 and r²SCAN", "the electron's": "DD-r²SCAN and HISS"}, "the_electron's_capture_is": {"inverted": "HSE06, DD-r²SCAN, HISS and r²SCAN"}, "the_hole's_capture_is": {"inverted": "HSE06, DD-r²SCAN, HISS and r²SCAN"}, "range_of_λ_among_the_hybrids_as_percent_of_its_mean": 10}, "atoms_in_HSE06": {"orbital_that_takes_the_carrier": "By Löwdin's projections at x = 0.5 and one k-point, which can make like atoms differ, it has 36% on S1 (mostly p), 34% on N1 (mostly p) and 6% on Hf4 (mostly d), and 1% on the half of the atoms that is furthest from the defect.", "bonds_and_near_distances_that_change_most_Å_from_0_to_-1": ["N1–S1 2.49 → 2.86", "Hf4–N1 2.324 → 2.123", "Hf1–S1 3.272 → 3.446", "Hf3–S1 3.063 → 3.209", "Hf6–S1 2.434 → 2.358", "Hf5–S1 2.425 → 2.362", "Hf2–O8 2.212 → 2.273"], "columns": "atom | place at x = 0, in Å from the defect's middle | move to x = 1, in Å | moments at x = 0 and 1, in μB | Bader charges likewise", "nearest_atoms": ["N1 | 0.69 0.83 0.62 | 0.12 0.10 0.10 | 0.39 0.00 | -1.55 -1.78", "S1 | -0.69 -0.83 -0.62 | -0.13 -0.18 0.01 | 0.34 0.00 | -0.92 -1.18", "Hf1 | 0.09 2.35 -0.76 | 0.03 -0.04 0.06 | 0.01 0.00 | 2.73 2.72", "Hf2 | -0.28 -0.62 1.93 | 0.02 0.05 -0.09 | 0.02 0.00 | 2.68 2.67", "Hf3 | 2.31 -0.27 -0.34 | -0.03 0.02 0.05 | 0.01 0.00 | 2.73 2.73", "Hf4 | 1.91 1.90 2.28 | -0.02 0.01 -0.02 | 0.06 0.00 | 2.74 2.71", "Hf5 | -2.99 -0.13 -0.33 | -0.01 -0.01 -0.01 | 0.02 0.00 | 2.67 2.66", "Hf6 | 0.29 -3.04 -0.83 | 0.00 -0.02 -0.02 | 0.02 0.00 | 2.68 2.66", "O1 | 3.07 0.38 1.57 | 0.06 0.01 0.02 | 0.01 0.00 | -1.36 -1.36", "O2 | 1.26 3.37 0.87 | 0.01 0.09 0.02 | 0.02 0.00 | -1.40 -1.40", "O3 | -1.82 1.52 -0.95 | 0.03 -0.04 0.00 | 0.00 0.00 | -1.35 -1.35", "O4 | 1.25 -1.90 0.89 | 0.03 0.01 -0.01 | 0.00 0.00 | -1.40 -1.41", "O5 | 1.26 0.80 -2.01 | -0.03 -0.01 0.04 | 0.00 0.00 | -1.40 -1.41", "O6 | 0.34 0.80 3.31 | -0.02 0.01 0.02 | 0.01 0.00 | -1.40 -1.40", "O7 | -1.57 -3.85 -0.99 | 0.03 -0.10 -0.07 | 0.01 0.00 | -1.37 -1.37", "O8 | 0.83 -1.71 3.50 | 0.01 0.01 -0.02 | 0.00 0.00 | -1.41 -1.41"]}, "curves_in_HSE06": {"columns": "x | Q in u½Å | the cell's energy in eV above its own minimum, of N_O–S_O(0) | of N_O–S_O(-1). Brackets mark a point that the curve leaves out, as one charge's electrons are changing their state there or before it, and a dash one that wasn't obtained.", "points": ["-1.75 | -4.96 | 2.525 | (6.174)", "-1.28 | -3.63 | 1.398 | (4.918)", "-0.85 | -2.41 | 0.608 | 3.334", "-0.42 | -1.20 | 0.147 | 1.982", "0.00 | 0.00 | 0.000 | 0.978", "0.25 | 0.71 | 0.049 | 0.550", "0.50 | 1.42 | 0.193 | 0.245", "0.75 | 2.13 | 0.428 | 0.061", "1.00 | 2.84 | 0.750 | 0.000", "1.38 | 3.91 | 1.391 | 0.142", "1.77 | 5.04 | 2.257 | 0.607", "2.17 | 6.15 | (3.319) | 1.413", "2.56 | 7.28 | – | 2.620"]}, "repeats": {"HSE06_in_96_sites_at_one_k_point": {"level_above_valence_band_eV": 2.32, "distance_u½Å": 2.82, "relaxation_energies_eV": [1.03, 1.26], "barriers_eV": {"electron": 0.73, "hole": 0.61}, "sum_of_that_cell's_own_two_relaxation_energies_at_those_structures_eV": {"HSE06 in our DFT code": 1.639, "HSE06 in VASP 6.6.1, at 600 eV": 1.642, "the RPA on HSE06's orbitals, in our DFT code, for which one k-point is rough, above all in a narrow gap": 1.611}}, "HSE06_in_288_sites_at_one_k_point": {"level_above_valence_band_eV": 2.32, "distance_u½Å": 2.99, "relaxation_energies_eV": [1.02, 1.26], "barriers_eV": {"electron": 0.74, "hole": 0.66}, "cross_sections_at_300_K_cm²": {"electron": 8.4e-24, "hole": 1.2e-21}}}, "host_crystal": {"primitive_cell_Å": ["5.1136 0.0000 -0.0068", "0.0000 5.1816 0.0000", "-0.8647 0.0000 5.2237"], "supercell_matrix": [[-1, 2, -1], [1, 2, 1], [2, -1, -1]], "nearest_image_Å": 12.4, "means_over_directions_in_r²SCAN": {"optical_permittivity": 4.55, "static_permittivity": 17.6, "mean_longitudinal_optical_phonon_meV": 83}, "masses_of_one_band_and_valley_in_HSE06": {"electron": {"density_of_states": 1.6, "harmonic_mean": 1.3}, "hole": {"density_of_states": 3.1, "harmonic_mean": 2.7}}}, "notes_on_the_results": {"notes_with_values_in_HSE06_unless_they_name_another_method": ["N_O–S_O(0) is never the lowest charge (a negative U), by at least 0.82 eV: +1 and -1 are equal at 2.93 eV from the valence band's edge, though their lowest states and its own aren't all on one kind of site.", "This N_O–S_O(-1) lies 0.22 eV above the lowest that was found at that charge, and so is metastable. The level between the two charges' lowest states is at 2.11 eV from the valence band's edge."]}, "run_times": ["HSE06 relaxation and search for lower electronic states in our DFT code, 4 runs (144 atoms): 32 to 42 s each on one H100.", "HSE06 in our DFT code: both charges' relaxations, the points of both curves, and the searches for lower electronic states, 3 runs (96 to 288 atoms): 167 to 867 s each on one H100.", "HSE06 relaxation of the perfect supercell, and band edges in the primitive cell, in our DFT code, 3 runs (96 to 288 atoms): 12 to 42 s each on one H200.", "HSE06 electron–phonon couplings with the band edges in our DFT code, 2 runs (144 to 288 atoms): 162 to 715 s each on one H100.", "DD-r²SCAN in our DFT code: both charges' relaxations, the points of both curves, and the searches for lower electronic states (144 atoms): 311 s on one H100.", "DD-r²SCAN relaxation of the perfect supercell, and band edges in the primitive cell, in our DFT code (144 atoms): 17 s on one H200.", "HISS in our DFT code: both charges' relaxations, the points of both curves, and the searches for lower electronic states (144 atoms): 392 s on one H100.", "HISS relaxation of the perfect supercell, and band edges in the primitive cell, in our DFT code (144 atoms): 49 s on one H200.", "r²SCAN in our DFT code: both charges' relaxations, the points of both curves, and the searches for lower electronic states (144 atoms): 1,635 s on 32 vCPUs (AMD EPYC 9755).", "r²SCAN relaxation of the perfect supercell, and band edges in the primitive cell, in our DFT code (144 atoms): 20 s on 32 vCPUs (AMD EPYC).", "two points in the RPA on HSE06's orbitals in our DFT code, in the small cell, 2 runs (96 atoms): 316 to 2,065 s each on one H100."]}